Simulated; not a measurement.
{"material": "amorphous TaYO₄ on 4H-SiC", "family": "amorphous insulators on GaN and silicon carbide", "design": {"channel": "4H-SiC", "host": "Y", "guest": "Ta", "share": 0.5, "nitrogen": 0}, "what": "one cell of amorphous TaYO₄", "formula": "Ta16Y16O64", "method": "Quenched from the melt with the learned potential PET-MAD, which also gave the vibrations, and relaxed with its cell in r²SCAN (our DFT code). The gap with vibrations is from one snapshot, so its difference from the gap at rest is noisy. A gap is at Γ. It passes over one filled level for every 20 anions, and up to as many empty ones that are spread over fewer than ten atoms. The optical permittivity is from r²SCAN in VASP.", "check_against_measurements": {"summary": "Barriers for holes were compared with 18 photoemission values from three groups, mostly of simple oxides on GaN. A change of insulator within one group's values was 0.63 eV off, against 1.03 eV for predicting no change, but among the metal oxides alone it was hardly better than predicting no change. Barriers for electrons failed the same check (1.6 eV off, no better than no change), and oxynitrides, the interface's own dipole and the other properties are unchecked.", "properties": {"barrier for holes": {"bar": "missed, with an error in a change of 0.63 eV, where 0.5 was allowed and predicting no change gives 1.03", "least_change_taken_as_resolved": "0.65 eV"}}, "failed": {"barrier for electrons": "an error in a change of 1.63 eV, against a bar of 0.50 and 1.60 for predicting no change"}}, "known_limit": "Against 12 measured cases on GaN and SiC, ten of this method's conduction edges were within about 0.8 eV, as often high as low. MgO's was about 3 eV too low, and that of an oxide of Al and Ti 1.5 eV too high. So a change in the barrier for electrons between insulators was no better than predicting none.", "caveats": ["By our own rule, a cell is partly crystallised if its cations' strongest Bragg peak is over half a perfect crystal's. Glassy ones have 0.15 to 0.4 of it, and some lie between.", "The hybrid's gaps of these glasses can miss those of real films by about 2 eV either way. Silica's is 9.9 eV against a measured 8.9 (Afanas'ev and Stesmans, 2000), and MgO's barriers on GaN are 2.3 eV for holes and 0.1 for electrons, against a measured 1.2 and 2.8 (Supardan and colleagues, 2019)."], "quench_ps": 14.4, "partly_crystallised": false, "density_g_cm3": 6.134, "optical_permittivity_zz": 3.623, "gap_ev": {"r2scan": 4.217, "hse06": 5.28, "dielectric_dependent_pbe0": 6.288, "dielectric_dependent_pbe0_with_vibrations": 6.096}, "cations": {"Ta": {"anions_around": 5.375, "median_bond_angstrom": 1.952}, "Y": {"anions_around": 6.812, "median_bond_angstrom": 2.324}}, "largest_force_left_ev_angstrom": 0.046, "structure_from_learned_potential": {"lattice_angstrom": [[11.286, 0.0, 0.0], [0.0, 11.286, 0.0], [0.0, 0.0, 11.286]], "sites_fractional": [["O", 0.6705, 0.0221, 0.9855], ["Ta", 0.1841, 0.2412, 0.8374], ["O", 0.9369, 0.4911, 0.1371], ["O", 0.369, 0.4542, 0.7481], ["Y", 0.3838, 0.3336, 0.2838], ["O", 0.8749, 0.4612, 0.8676], ["O", 0.4539, 0.7389, 0.6006], ["Y", 0.167, 0.4283, 0.4691], ["O", 0.0825, 0.85, 0.4458], ["O", 0.5243, 0.478, 0.3102], ["O", 0.2732, 0.2515, 0.1454], ["O", 0.7693, 0.4705, 0.3599], ["O", 0.9502, 0.7573, 0.7299], ["O", 0.3239, 0.272, 0.913], ["Ta", 0.8386, 0.8347, 0.819], ["Ta", 0.7754, 0.9427, 0.1002], ["O", 0.7104, 0.2944, 0.953], ["O", 0.479, 0.6752, 0.074], ["Y", 0.3719, 0.2212, 0.5724], ["O", 0.7183, 0.6693, 0.6581], ["O", 0.815, 0.6817, 0.2676], ["O", 0.4129, 0.0846, 0.2396], ["Y", 0.4525, 0.5712, 0.4875], ["Y", 0.4987, 0.3479, 0.8638], ["Ta", 0.7564, 0.5599, 0.7956], ["O", 0.2013, 0.8919, 0.6315], ["O", 0.1028, 0.5047, 0.648], ["O", 0.8245, 0.9133, 0.528], ["O", 0.6829, 0.0699, 0.6406], ["O", 0.6761, 0.0776, 0.2201], ["O", 0.6642, 0.8393, 0.1469], ["O", 0.8959, 0.9976, 0.7792], ["Y", 0.3325, 0.0915, 0.0409], ["Ta", 0.6599, 0.1848, 0.0612], ["O", 0.5323, 0.2042, 0.4354], ["Y", 0.593, 0.6857, 0.2319], ["O", 0.3646, 0.3947, 0.4864], ["O", 0.0114, 0.2579, 0.1886], ["Y", 0.9073, 0.8159, 0.3695], ["Y", 0.9687, 0.3743, 0.7248], ["O", 0.615, 0.461, 0.5413], ["O", 0.5588, 0.9341, 0.4108], ["O", 0.7779, 0.6913, 0.8951], ["O", 0.2204, 0.259, 0.3709], ["Y", 0.9013, 0.341, 0.0281], ["O", 0.1995, 0.2532, 0.6732], ["O", 0.6854, 0.8766, 0.7671], ["O", 0.8757, 0.954, 0.2362], ["Y", 0.8738, 0.1467, 0.285], ["Ta", 0.8531, 0.065, 0.6112], ["Y", 0.6262, 0.8485, 0.5768], ["O", 0.8486, 0.2274, 0.6788], ["O", 0.9023, 0.6443, 0.4857], ["Y", 0.6813, 0.2763, 0.5823], ["O", 0.2224, 0.6208, 0.4619], ["Ta", 0.2417, 0.6464, 0.2888], ["Y", 0.0831, 0.7053, 0.5892], ["O", 0.5248, 0.236, 0.7089], ["Ta", 0.5445, 0.0724, 0.3304], ["O", 0.8489, 0.1178, 0.0666], ["Ta", 0.1404, 0.0007, 0.4977], ["Ta", 0.1472, 0.1823, 0.2337], ["O", 0.4027, 0.685, 0.324], ["O", 0.1311, 0.4112, 0.8538], ["Y", 0.0106, 0.0485, 0.9566], ["Ta", 0.3485, 0.8305, 0.6916], ["O", 0.8875, 0.8821, 0.9843], ["Ta", 0.9322, 0.5533, 0.2854], ["Ta", 0.2347, 0.5338, 0.7888], ["Ta", 0.6614, 0.4155, 0.2338], ["O", 0.8154, 0.4675, 0.6457], ["O", 0.2407, 0.6807, 0.7026], ["O", 0.615, 0.4973, 0.8299], ["O", 0.0136, 0.2315, 0.8916], ["Ta", 0.3508, 0.7507, 0.0174], ["O", 0.0007, 0.4341, 0.3831], ["O", 0.3813, 0.9097, 0.0497], ["Y", 0.5811, 0.0476, 0.8013], ["O", 0.6737, 0.5279, 0.1255], ["O", 0.0678, 0.0772, 0.3538], ["O", 0.2371, 0.7311, 0.1418], ["O", 0.0591, 0.6662, 0.2909], ["Ta", 0.7462, 0.5726, 0.5149], ["O", 0.2551, 0.4872, 0.2642], ["O", 0.3734, 0.8059, 0.8498], ["O", 0.6357, 0.6817, 0.443], ["O", 0.2717, 0.611, 0.9286], ["O", 0.2913, 0.0632, 0.4912], ["O", 0.0276, 0.075, 0.5921], ["O", 0.7723, 0.2905, 0.1835], ["O", 0.5151, 0.1678, 0.9656], ["O", 0.8085, 0.1581, 0.4642], ["O", 0.1427, 0.0585, 0.1139], ["O", 0.4549, 0.9635, 0.6819], ["O", 0.1923, 0.0774, 0.8806], ["O", 0.5519, 0.2879, 0.1672]]}, "structure_after_r2scan": {"lattice_angstrom": [[11.257, -0.004, -0.199], [-0.004, 11.493, -0.079], [-0.199, -0.079, 11.182]], "sites_fractional": [["O", 0.6685, 0.0207, 0.9838], ["Ta", 0.1856, 0.2468, 0.8376], ["O", 0.9334, 0.4871, 0.1403], ["O", 0.3701, 0.4632, 0.7643], ["Y", 0.388, 0.334, 0.2879], ["O", 0.8767, 0.46, 0.8725], ["O", 0.4555, 0.7327, 0.6005], ["Y", 0.1724, 0.4306, 0.4724], ["O", 0.0699, 0.8505, 0.4423], ["O", 0.5275, 0.4739, 0.3101], ["O", 0.274, 0.2485, 0.151], ["O", 0.7706, 0.4728, 0.3596], ["O", 0.9555, 0.7638, 0.7266], ["O", 0.3269, 0.276, 0.917], ["Ta", 0.8414, 0.8347, 0.8154], ["Ta", 0.7763, 0.9428, 0.0981], ["O", 0.7087, 0.2886, 0.9495], ["O", 0.4765, 0.6847, 0.0728], ["Y", 0.363, 0.2187, 0.563], ["O", 0.7189, 0.6699, 0.66], ["O", 0.8132, 0.6768, 0.2645], ["O", 0.418, 0.0792, 0.2371], ["Y", 0.4574, 0.5694, 0.4868], ["Y", 0.5028, 0.3463, 0.8619], ["Ta", 0.7606, 0.5612, 0.799], ["O", 0.2012, 0.8854, 0.6287], ["O", 0.1044, 0.507, 0.6492], ["O", 0.8161, 0.9157, 0.5299], ["O", 0.6812, 0.0757, 0.6453], ["O", 0.6787, 0.0769, 0.2155], ["O", 0.6719, 0.8374, 0.1487], ["O", 0.8938, 0.0003, 0.7778], ["Y", 0.3334, 0.0961, 0.0413], ["Ta", 0.6605, 0.1825, 0.0597], ["O", 0.5279, 0.2049, 0.4331], ["Y", 0.5984, 0.6822, 0.228], ["O", 0.3697, 0.3976, 0.4918], ["O", 0.0148, 0.2575, 0.1925], ["Y", 0.8899, 0.8177, 0.3712], ["Y", 0.9692, 0.377, 0.7255], ["O", 0.6229, 0.4608, 0.5408], ["O", 0.5632, 0.937, 0.4081], ["O", 0.7871, 0.6953, 0.8951], ["O", 0.2308, 0.2557, 0.3803], ["Y", 0.9006, 0.3385, 0.0297], ["O", 0.1989, 0.258, 0.6717], ["O", 0.6871, 0.8785, 0.7646], ["O", 0.8779, 0.9563, 0.2378], ["Y", 0.8757, 0.1463, 0.2849], ["Ta", 0.8482, 0.066, 0.6122], ["Y", 0.6198, 0.8449, 0.5758], ["O", 0.8504, 0.2326, 0.668], ["O", 0.9034, 0.6455, 0.4831], ["Y", 0.673, 0.2713, 0.5789], ["O", 0.227, 0.619, 0.4623], ["Ta", 0.244, 0.6404, 0.2884], ["Y", 0.0829, 0.7054, 0.5838], ["O", 0.5182, 0.2356, 0.7046], ["Ta", 0.5521, 0.073, 0.3289], ["O", 0.8487, 0.1183, 0.0666], ["Ta", 0.1339, 0.9957, 0.5001], ["Ta", 0.1495, 0.1795, 0.2378], ["O", 0.4065, 0.6773, 0.3243], ["O", 0.1338, 0.4127, 0.8551], ["Y", 0.0103, 0.054, 0.9537], ["Ta", 0.3496, 0.8227, 0.6903], ["O", 0.8892, 0.8882, 0.9819], ["Ta", 0.9335, 0.5535, 0.2886], ["Ta", 0.2315, 0.5378, 0.7909], ["Ta", 0.6618, 0.4134, 0.2316], ["O", 0.8266, 0.4813, 0.6498], ["O", 0.244, 0.6783, 0.6989], ["O", 0.6214, 0.4936, 0.8288], ["O", 0.0148, 0.2358, 0.8924], ["Ta", 0.3433, 0.7558, 0.0191], ["O", 0.0017, 0.4367, 0.389], ["O", 0.3626, 0.9135, 0.0498], ["Y", 0.5778, 0.0458, 0.7991], ["O", 0.6661, 0.5227, 0.1213], ["O", 0.0681, 0.0803, 0.3563], ["O", 0.2356, 0.7307, 0.146], ["O", 0.0619, 0.6598, 0.2915], ["Ta", 0.7493, 0.5733, 0.5163], ["O", 0.2573, 0.4829, 0.2649], ["O", 0.3767, 0.8046, 0.8506], ["O", 0.6392, 0.6824, 0.4416], ["O", 0.2523, 0.6257, 0.9303], ["O", 0.2849, 0.0562, 0.4946], ["O", 0.0237, 0.0712, 0.5931], ["O", 0.7728, 0.2895, 0.1835], ["O", 0.5138, 0.1641, 0.9616], ["O", 0.7944, 0.1507, 0.4576], ["O", 0.1423, 0.0603, 0.1164], ["O", 0.4572, 0.9529, 0.677], ["O", 0.1911, 0.0857, 0.8804], ["O", 0.5525, 0.284, 0.1665]]}, "run_times": ["r²SCAN and HSE06 on the channel's crystal in our DFT code (8 atoms): 8 s on 16 vCPUs (Intel Xeon).", "melt, quench and vibrations of the glass with PET-MAD, 6 runs (96 atoms): 1,339 to 1,531 s each on 4 vCPUs (AMD EPYC).", "r²SCAN relaxation of the glass in our DFT code, 6 runs (96 atoms): 94 to 526 s each on 16 vCPUs (AMD EPYC, Intel Xeon).", "levels of the glass in our DFT code, once with HSE06 and twice with dielectric-dependent PBE0, 6 runs (96 atoms): 187 to 313 s each on 16 vCPUs (AMD EPYC, Intel Xeon).", "melt and quench of the insulator on the channel with PET-MAD, 10 runs (270 atoms): 645 to 1,367 s each on 16 vCPUs (AMD EPYC, Intel Xeon).", "r²SCAN relaxation of the stack in our DFT code, 10 runs (366 atoms): 173 to 616 s each on 16 vCPUs (AMD EPYC, Intel Xeon)."]}